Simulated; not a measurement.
{"material": "amorphous SiO₂/largely crystalline HfO₂ with an oxide layer of 75% Ta and 25% Be", "family": "dipole layers between amorphous silica and largely crystalline hafnia", "design": {"dopant": "Ta", "codopant": "Be", "share": 25}, "added_cations_1e14_per_cm2": {"Be": 1.81, "Ta": 5.44}, "method": "Learned potentials made this structure. NEP89 quenched the two films, and PET-MAD relaxed them, and then, with every mass set to 25 u, melted the middle of the stack at 5000 K, held it at 3200 K for 4.5 ps, cooled it to 1400 K in 9 ps and then to 100 K, and relaxed it. r²SCAN at 500 eV (PAW, Γ point, dipole correction) then relaxed it for up to 12 steps, towards 0.12 eV/Å. Atoms tagged 0 stayed where the potentials put them, and those tagged 2 moved as one body. The undoped stacks' and crystalline oxides' values were calculated beforehand in the DFT code, with the same PAW files. A threshold shift is the vacuum step of a blank, which is the same stack with a layer of HfO₂, less this stack's.", "check_against_measurements": "This method missed its check: for six elements, differences between mean shifts were 0.32 V off, where 0.25 was allowed and predicting no change gives 0.44. That supports a large change's direction, and not its size. The other quantities are unchecked. No measured shift was compared for Be.", "limits": "There is no silicon channel, gate metal or fixed charge, and the layer was put at the interface by hand. The potentials have no explicit long-range electrostatics. PET-MAD's energies favour large dipoles more than r²SCAN's do, so it probably exaggerates differences between layers. The slab's free faces can set its gap. The melt's height is fixed by an assumed volume for each oxide, which the added thickness mostly repeats.", "note": "This is one small glass. Its step scatters from glass to glass by 0.6 to 1.2 V, depending on the layer, so only the mean of many is a prediction. A state's shares are as the DFT code divides it among the atoms, and another division would give other shares.", "zero_of_the_shifts": "The blank only adds HfO₂ to HfO₂, which should shift nothing, yet its vacuum step lies 0.26 ± 0.05 V from that of the stack with no layer, for an unknown cause. So the zero of these shifts is unsure by about that much, and those from the blank were mostly more negative than the measured ones. This layer's mean shift is negative from the blank and positive from the stack with no layer, so the calculation doesn't show which way it moves a threshold.", "threshold_shift_of_all_cells_V": {"mean": -0.051, "standard_error": 0.069, "cells": 128, "mean_from_the_stack_with_no_layer": 0.214}, "r2SCAN": {"vacuum_step_hafnia_less_silica_eV": -2.096, "slab_gap_eV": 3.609, "highest_filled_state_shares": {"O": 0.94, "Si": 0.04, "Hf": 0.0, "Ta": 0.0, "Be": 0.02}, "lowest_empty_state_shares": {"O": 0.38, "Si": 0.01, "Hf": 0.17, "Ta": 0.45, "Be": 0.0}, "threshold_shift_V": 0.394, "largest_force_left_eV_per_angstrom": 0.092, "dopants": {"Be": {"effective_coordination_number": 2.92, "oxygen_bond_angstrom": 1.554, "share_of_its_oxygens_on_Si": 0.8, "share_of_its_oxygens_on_Hf": 0.0}, "Ta": {"effective_coordination_number": 5.02, "oxygen_bond_angstrom": 1.939, "share_of_its_oxygens_on_Si": 0.23, "share_of_its_oxygens_on_Hf": 0.7}}, "Si_O_Si_bridges": 40, "oxygens_on_one_Si": 16, "O_O_bonds": 0}, "structure_from_the_learned_potentials": {"cell_angstrom": [10.5, 10.5, 29.0], "elements": "O O O O O Si Si Si Si O Si Si O O O O O O O O Si Si O O Si Si O O O O Si O O Si Si O O Si O O Si Si Si Si O Si O O O O O O Si Si O O O Si O O O O O Si O O O O O Si O O Hf O Hf Hf Hf Hf O O O O O O O O O O O Hf O O O O O O O O O O O O O O Hf Hf Hf O O O O O Hf Hf Hf O O O O O Hf Hf Hf Hf Hf Hf O Hf O Hf Hf O O O O O Hf Hf O O Hf O O O O O O Ta Ta O O O O Be O O O O O O O Ta O Ta Ta Ta O Be O", "tags": "0110100111100100111001010110001111000011111110111000011100000000001110012211112111212112212221211212122112122121212112121221222211221111212221121111111111111111111111111", "positions_angstrom": [[1.5, 6.109, 8.515], [7.44, 2.965, 15.45], [0.437, 9.766, 11.621], [9.453, 1.032, 5.188], [6.969, 8.884, 13.473], [4.208, 8.184, 6.193], [9.647, 2.476, 5.983], [1.088, 2.32, 13.97], [0.459, 8.702, 15.005], [3.673, 9.197, 10.128], [8.094, 4.763, 9.369], [3.072, 6.487, 8.381], [7.533, 4.379, 7.884], [1.228, 2.126, 12.381], [8.498, 3.562, 5.569], [2.8, 2.696, 7.507], [2.251, 1.499, 9.844], [10.151, 1.712, 14.736], [5.392, 7.539, 11.38], [9.347, 2.106, 7.546], [7.524, 4.675, 6.298], [2.519, 1.574, 11.478], [7.769, 8.031, 7.626], [3.702, 2.717, 11.577], [6.704, 9.218, 7.656], [0.018, 6.752, 8.846], [0.789, 3.913, 14.284], [3.265, 4.152, 5.422], [8.193, 6.123, 5.913], [9.105, 8.671, 5.386], [9.657, 0.717, 16.073], [6.372, 2.863, 11.714], [9.403, 0.231, 9.619], [7.995, 2.854, 11.704], [9.963, 10.041, 5.699], [0.976, 9.902, 5.18], [5.645, 8.907, 6.471], [2.952, 1.328, 8.371], [2.864, 0.195, 12.178], [4.722, 3.16, 16.562], [6.172, 6.119, 11.457], [3.834, 7.803, 10.947], [9.819, 9.431, 10.571], [4.966, 3.449, 12.238], [9.496, 5.576, 9.307], [2.338, 2.895, 5.95], [8.333, 9.198, 11.308], [3.535, 6.602, 9.917], [6.918, 5.626, 10.104], [3.351, 7.867, 7.546], [0.69, 3.065, 5.818], [9.98, 10.101, 7.321], [4.397, 5.188, 6.061], [4.904, 10.12, 9.698], [5.952, 9.1, 9.05], [5.05, 5.041, 11.946], [5.934, 4.643, 5.858], [2.359, 10.478, 5.795], [3.961, 5.355, 7.629], [3.424, 9.337, 5.373], [2.252, 0.192, 7.427], [2.692, 1.472, 5.2], [4.458, 0.77, 8.635], [8.807, 7.499, 6.52], [10.143, 7.243, 7.383], [4.354, 6.725, 5.446], [10.309, 8.038, 9.818], [8.697, 3.633, 12.912], [8.403, 3.418, 10.241], [9.003, 0.622, 8.103], [7.481, 0.161, 7.673], [2.854, 7.944, 12.199], [3.964, 4.992, 23.392], [5.114, 3.241, 23.816], [8.581, 8.708, 19.764], [5.576, 3.092, 18.452], [0.098, 6.61, 17.684], [6.49, 9.61, 15.349], [10.364, 3.251, 23.82], [4.431, 9.217, 19.493], [5.417, 0.578, 16.252], [7.384, 6.776, 19.848], [2.672, 3.249, 23.767], [9.302, 2.976, 19.664], [5.434, 4.992, 22.002], [1.418, 3.24, 20.132], [7.436, 8.894, 18.134], [5.433, 8.494, 22.0], [10.36, 10.25, 23.815], [5.705, 10.197, 18.329], [7.918, 10.248, 23.766], [7.96, 8.498, 21.808], [5.435, 1.496, 21.997], [6.881, 1.51, 18.177], [2.669, 10.246, 23.763], [1.813, 4.944, 17.983], [0.749, 7.411, 15.921], [2.713, 1.501, 21.808], [4.918, 3.192, 13.844], [2.711, 8.5, 21.803], [2.338, 2.135, 14.97], [5.111, 10.245, 23.813], [5.108, 6.743, 23.815], [4.421, 1.243, 18.765], [2.118, 3.856, 16.068], [1.299, 10.251, 22.29], [2.704, 1.604, 19.599], [7.962, 4.997, 21.811], [10.36, 6.747, 23.816], [2.578, 7.889, 17.794], [7.917, 6.751, 23.766], [2.896, 5.608, 15.599], [6.552, 3.245, 22.29], [8.149, 1.35, 19.727], [1.302, 3.251, 22.292], [4.0, 3.546, 19.597], [1.974, 10.206, 19.998], [7.964, 1.5, 21.809], [5.306, 8.644, 16.954], [7.921, 3.248, 23.767], [2.837, 5.181, 19.742], [3.961, 8.494, 23.389], [9.212, 8.498, 23.394], [8.116, 4.847, 19.684], [6.548, 6.744, 22.291], [9.215, 4.997, 23.395], [2.667, 6.75, 23.759], [3.967, 1.494, 23.391], [1.552, 6.791, 20.212], [6.812, 6.949, 17.624], [6.55, 10.246, 22.29], [0.183, 8.5, 22.004], [7.118, 7.557, 15.555], [6.812, 3.213, 20.213], [9.638, 8.37, 14.068], [0.019, 4.037, 16.596], [9.215, 1.5, 23.395], [9.222, 3.796, 14.801], [0.185, 1.503, 22.004], [2.712, 4.994, 21.806], [1.297, 6.748, 22.287], [6.27, 0.712, 13.871], [6.796, 10.272, 20.187], [0.183, 4.999, 22.002], [8.319, 1.272, 11.97], [4.044, 8.056, 14.74], [1.663, 9.058, 13.982], [7.104, 10.365, 12.199], [2.84, 8.338, 19.674], [0.195, 9.98, 15.983], [8.944, 5.723, 14.715], [4.029, 6.723, 19.784], [6.818, 4.735, 18.178], [2.97, 8.262, 13.68], [10.194, 8.038, 18.894], [5.036, 6.118, 17.032], [8.683, 6.429, 17.313], [1.85, 2.328, 17.83], [9.464, 10.446, 19.91], [7.347, 6.322, 12.561], [8.192, 0.05, 15.79], [8.147, 7.23, 14.014], [9.737, 1.644, 17.425], [5.753, 2.234, 15.235], [3.697, 7.161, 16.351], [0.229, 3.295, 18.401], [10.032, 5.083, 19.021], [1.756, 9.606, 12.351], [5.703, 0.175, 11.015]]}, "structure_after_r2SCAN": {"cell_angstrom": [10.5, 10.5, 29.0], "elements": "O O O O O Si Si Si Si O Si Si O O O O O O O O Si Si O O Si Si O O O O Si O O Si Si O O Si O O Si Si Si Si O Si O O O O O O Si Si O O O Si O O O O O Si O O O O O Si O O Hf O Hf Hf Hf Hf O O O O O O O O O O O Hf O O O O O O O O O O O O O O Hf Hf Hf O O O O O Hf Hf Hf O O O O O Hf Hf Hf Hf Hf Hf O Hf O Hf Hf O O O O O Hf Hf O O Hf O O O O O O Ta Ta O O O O Be O O O O O O O Ta O Ta Ta Ta O Be O", "tags": "0110100111100100111001010110001111000011111110111000011100000000001110012211112111212112212221211212122112122121212112121221222211221111212221121111111111111111111111111", "positions_angstrom": [[1.5, 6.109, 8.515], [7.493, 3.094, 15.413], [0.509, 9.817, 11.567], [9.453, 1.032, 5.188], [6.99, 8.972, 13.446], [4.208, 8.184, 6.193], [9.647, 2.476, 5.983], [1.138, 2.424, 13.942], [0.505, 8.821, 14.972], [3.683, 9.224, 10.12], [8.102, 4.789, 9.355], [3.072, 6.487, 8.381], [7.533, 4.379, 7.884], [1.273, 2.194, 12.361], [8.498, 3.562, 5.569], [2.8, 2.696, 7.507], [2.264, 1.529, 9.841], [10.196, 1.829, 14.697], [5.41, 7.586, 11.349], [9.347, 2.106, 7.546], [7.524, 4.675, 6.298], [2.558, 1.636, 11.462], [7.769, 8.031, 7.626], [3.736, 2.787, 11.546], [6.704, 9.218, 7.656], [0.027, 6.767, 8.844], [0.841, 4.024, 14.227], [3.265, 4.152, 5.422], [8.193, 6.123, 5.913], [9.105, 8.671, 5.386], [9.717, 0.838, 16.022], [6.405, 2.912, 11.708], [9.408, 0.245, 9.615], [8.028, 2.911, 11.687], [9.963, 10.041, 5.699], [0.976, 9.902, 5.18], [5.645, 8.907, 6.471], [2.952, 1.328, 8.371], [2.926, 0.265, 12.169], [4.801, 3.269, 16.535], [6.205, 6.177, 11.439], [3.847, 7.831, 10.933], [9.857, 9.457, 10.562], [4.997, 3.51, 12.217], [9.498, 5.599, 9.302], [2.338, 2.895, 5.95], [8.39, 9.235, 11.338], [3.531, 6.623, 9.919], [6.932, 5.664, 10.087], [3.351, 7.867, 7.546], [0.69, 3.065, 5.818], [9.98, 10.101, 7.321], [4.397, 5.188, 6.061], [4.92, 10.135, 9.693], [5.96, 9.101, 9.053], [5.09, 5.101, 11.942], [5.934, 4.643, 5.858], [2.359, 10.478, 5.795], [3.961, 5.355, 7.629], [3.424, 9.337, 5.373], [2.252, 0.192, 7.427], [2.692, 1.472, 5.2], [4.458, 0.77, 8.635], [8.807, 7.499, 6.52], [10.143, 7.243, 7.383], [4.354, 6.725, 5.446], [10.319, 8.053, 9.817], [8.723, 3.716, 12.883], [8.42, 3.446, 10.218], [9.003, 0.622, 8.103], [7.481, 0.161, 7.673], [2.884, 8.002, 12.195], [4.053, 5.105, 23.35], [5.203, 3.354, 23.775], [8.651, 8.816, 19.709], [5.658, 3.202, 18.412], [0.187, 6.722, 17.657], [6.549, 9.71, 15.314], [10.452, 3.364, 23.779], [4.497, 9.315, 19.429], [5.486, 0.677, 16.225], [7.469, 6.887, 19.811], [2.76, 3.362, 23.726], [9.381, 3.086, 19.63], [5.523, 5.106, 21.961], [1.487, 3.364, 20.09], [7.504, 8.998, 18.078], [5.522, 8.607, 21.959], [10.449, 10.363, 23.774], [5.774, 10.304, 18.288], [8.007, 10.362, 23.724], [8.049, 8.611, 21.767], [5.524, 1.609, 21.956], [6.958, 1.635, 18.131], [2.758, 10.359, 23.722], [1.884, 5.052, 17.933], [0.792, 7.537, 15.893], [2.802, 1.614, 21.766], [4.941, 3.265, 13.824], [2.8, 8.613, 21.762], [2.383, 2.249, 14.948], [5.2, 10.358, 23.771], [5.197, 6.856, 23.774], [4.506, 1.357, 18.747], [2.176, 3.994, 16.013], [1.388, 10.364, 22.248], [2.782, 1.729, 19.541], [8.051, 5.11, 21.769], [10.448, 6.86, 23.775], [2.658, 7.977, 17.756], [8.006, 6.864, 23.725], [2.952, 5.743, 15.55], [6.641, 3.358, 22.249], [8.222, 1.466, 19.688], [1.391, 3.364, 22.251], [4.073, 3.659, 19.553], [2.06, 10.319, 19.96], [8.052, 1.613, 21.768], [5.365, 8.745, 16.914], [8.01, 3.361, 23.726], [2.904, 5.287, 19.703], [4.05, 8.607, 23.347], [9.301, 8.611, 23.352], [8.196, 4.956, 19.648], [6.637, 6.858, 22.25], [9.304, 5.11, 23.353], [2.756, 6.863, 23.718], [4.056, 1.608, 23.35], [1.617, 6.892, 20.159], [6.9, 7.042, 17.571], [6.639, 10.359, 22.249], [0.272, 8.613, 21.962], [7.192, 7.657, 15.515], [6.89, 3.327, 20.172], [9.679, 8.512, 14.04], [0.08, 4.164, 16.55], [9.304, 1.613, 23.354], [9.274, 3.929, 14.752], [0.274, 1.616, 21.963], [2.802, 5.108, 21.764], [1.386, 6.862, 22.246], [6.326, 0.808, 13.847], [6.868, 10.39, 20.138], [0.272, 5.112, 21.96], [8.375, 1.336, 11.953], [4.122, 8.189, 14.696], [1.717, 9.16, 13.957], [7.147, 10.438, 12.169], [2.903, 8.45, 19.632], [0.264, 10.109, 15.944], [9.026, 5.851, 14.66], [4.093, 6.829, 19.777], [6.907, 4.851, 18.142], [3.022, 8.365, 13.66], [10.272, 8.153, 18.861], [5.119, 6.218, 16.968], [8.777, 6.555, 17.266], [1.921, 2.441, 17.795], [9.524, 10.554, 19.873], [7.38, 6.398, 12.54], [8.254, 0.169, 15.754], [8.204, 7.345, 13.959], [9.805, 1.773, 17.373], [5.823, 2.329, 15.2], [3.789, 7.282, 16.304], [0.289, 3.4, 18.344], [10.098, 5.19, 18.972], [1.814, 9.673, 12.317], [5.742, 0.222, 10.983]]}, "run_times": ["melt and quench of 2 cells with the learned potential PET-MAD, 64 runs (169 atoms): 2,091 to 5,476 s each on 4 vCPUs (AMD EPYC, Intel Xeon).", "r²SCAN relaxation, 128 runs (169 atoms): 141 to 1,250 s each on 16 vCPUs (AMD EPYC, Intel Xeon).", "HSE06 single point, 4 runs (169 atoms): 439 to 1,078 s each on 16 vCPUs (AMD EPYC, Intel Xeon)."]}